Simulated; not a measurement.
{"subject": "A step of wet etching: the Si–H bond of SiH(OH)₂–H, attacked in water by HF, with 3 further water molecules", "context": "The molecule can be a dissolved product of etching. The etchant is met in dilute HF. Clusters and etchants are crossed systematically, so this needn't be a workable etch, and one step's rate isn't a film's etch rate.", "cluster_smiles": "O[SiH:1](O)[H:2]", "etchant_smiles": "[FH:3]", "numbered_atoms": "1 is the centre, 2 leaves it, and 3 or an atom like it attacks. Protons on N, O, S and halogens are free to move, so the names are of the starting forms.", "total_charge": 0, "method": {"search": "A learned potential (OrbMol-v2), with a correction for the solvent that we fitted to DFT, searched at random for the complexes, intermediates and saddles, with protons passing directly or by way of the other molecules. It kept only paths on which the named etchant breaks the named bond, though a water may bind the centre too, and which leave the cluster's other bonds whole. So an attack by another of the molecules, on another bond or on a capping group may be faster. Most of that search ran on a quicker network that we taught to copy the potential, which then refined the lowest. All structures are closed shells, so no path by way of radicals, or of the solid's own electrons and holes, was searched.", "structures_and_vibrations": "B3LYP-D4 in PySCF, in a C-PCM continuum of water with SMD's radii (but at least 2 Å for metals), then converged the lowest candidates, followed each saddle downhill to both its ends by relaxations in short steps, and gave the vibrations, by differences of its forces. Its basis is def2-SVP on H to F, and def2-TZVP on heavier atoms without the main groups' f functions, with diffuse functions on N, chalcogens and halogens. Every structure, vibration and energy here is from DFT or beyond. ", "energies": "Final energies are single points by PySCF, in the def2-TZVPD basis with density fitting, in SMD's continuum of water at 25 °C, with SMD18's radii for Br and I and at least 2 Å for each metal. Elements past Kr have def2's scalar-relativistic core potentials, and there is no other relativity, no spin–orbit coupling and no counterpoise correction. The second continuum is C-PCM, with 1.2 times the van der Waals radii (1.32 Å for H, and at least 2.4 Å for metals) and no surface tensions. The values in a vacuum are on the same structures. There most ions with two or more negative charges don't bind their last electrons, which only the basis holds in. CCSD(T) is a composite estimate of its basis limit in a vacuum, with ωB97M-V's solvation energy added: Hartree–Fock in quadruple zeta, MP2's correlation extrapolated from triple and quadruple zeta (both by PySCF), and Psi4's DLPNO-CCSD(T) less its local MP2 in triple zeta, with its normal cut-offs, but for a tight one on pairs and looser ones on triples. The bases are jun-cc-pV(n+d)Z for H, B to F and Al to Cl, cc-pwCVnZ for the d block, and aug-cc-pwCVnZ less its highest diffuse shell for the heavier p block, with core potentials from Cu on. The d block's outer cores and the heavier p block's d shells are correlated, and other cores are frozen. On 14 small reactions of ours, the local approximation was 0.014 eV (0.6% of their mean size) from canonical CCSD(T) on average, and at most 0.04 eV (3%), and bound every complex a little too weakly.", "charges_and_bond_orders": "Charges, Wiberg's bond orders (both in intrinsic atomic orbitals) and frontier levels are ωB97M-V's in SMD. Atoms are numbered by their lines in that point's own structure, and angles are in degrees.", "free_energies": "A free energy adds to each method's energy the zero-point and thermal terms of a rigid rotor and harmonic oscillator, with Grimme's free-rotor entropy for soft modes, at 1 mol/L. Each state is the lowest arrangement that was found for it, with no symmetry number or entropy of conformers, so values are for one bond. Changes of conformer and of hydrogen bonds, the moves of protons away from an intermediate's centre or within the reactants' and products' complexes, and a metal's uptake of water are all taken to be fast.", "barriers_and_rates": "The barrier is the largest rise in free energy along the path, from the separate reactants, their complex, or any intermediate that is reached before that rise's top. B3LYP-D4, with estimated thermal terms, judges which minima off the path are so reached. But where such a minimum seemed deep enough to raise the barrier, and its way in lay within about 30 kJ/mol of that top, ωB97M-V at 25 °C settles it for all methods. Every method's barrier is along the path that is lowest by ωB97M-V, which needn't be its own lowest. Rates are Eyring's, with no tunnelling or recrossing. The continuum is that of pure water at 25 °C at every temperature, which is a rough stand-in for a hot or concentrated bath, and its own entropy is counted in the energy. Bringing molecules together costs a gas's entropy here, so a barrier from the separate reactants probably grows too fast with temperature, by roughly 15 kJ/mol in 100 K, and these rates give no reliable activation energy."}, "known_errors": "These calculations missed their check against measurements, in every method. On 31 measured rates of molecules in water, ωB97M-V's barriers are 13 kJ/mol (17%) off on average, which is over a hundredfold in rate. It orders 49 of 53 clearly different pairs of molecules' rates rightly, but its differences are about as far off as the measured ones are large. Against 19 etch rates of Si, Ge and their compounds, each taken as one site's barrier, it's 27 kJ/mol (30%) off, and orders only 16 of 21 clear pairs rightly, so it doesn't predict selectivities. Its 22 activation energies are 30 kJ/mol (51%) too low on average. No molecule tested an oxidation, fluoride's attack on Si, or any bond of Si or Ge but Si–O, and nothing tested HfO₂, ZrO₂, a low-k film or any III–V compound but AlN. For Si–Si and Si–H bonds, ωB97M-V's barriers are 4 kJ/mol (5%) off on average against five etch rates of silicon, in baths with no oxidant. In our own tests, three new searches in place of the one, with an earlier and less thorough way of following them up, moved 102 barriers by 4 kJ/mol (6%) on average, 13 of them by over 10, and by at most 26. Converging and vibrating the structures again in a triple-zeta basis on every atom moved 21 smaller cases' barriers by 1.2 kJ/mol (1.4%) on average, and by at most 4. The forces leave out the grid's response. Adding it, on a finer grid, moved 34 structures' free energies by 0.3 kJ/mol on average (0.4% of a typical barrier), and by at most 3.", "separate_reactants": {"about": "The zero of every level is the cluster alone at 1 mol/L, and the etchant together with its waters at 1 mol/L, each in the continuum.", "cluster": {"centre": "Si2", "centre's_charge": 1.41, "centre's_neighbours": [{"atoms": "Si2–H5", "group": "H, which leaves", "length_ang": 1.48, "bond_order": 0.87, "charge": -0.22}, {"atoms": "Si2–O1", "group": "OH", "length_ang": 1.652, "bond_order": 0.76, "charge": -0.92, "hydrogen_bonds_accepted": 0, "angle_from_the_leaving_atom": 110}, {"atoms": "Si2–O3", "group": "OH", "length_ang": 1.651, "bond_order": 0.76, "charge": -0.92, "hydrogen_bonds_accepted": 0, "angle_from_the_leaving_atom": 110}, {"atoms": "Si2–H6", "group": "H", "length_ang": 1.472, "bond_order": 0.89, "charge": -0.19, "angle_from_the_leaving_atom": 114}], "highest_filled_eV": -11.205, "lowest_empty_eV": 0.909}, "etchant_with_its_waters": {"molecules": "HF + 3 H₂O", "highest_filled_eV": -11.694}}, "mechanism": "associative: the centre takes a new group, and the bond breaks afterwards", "lowest_path_found": [{"point": "the reactants' complex", "molecules": "SiH₄O₂ + HF + 3 H₂O", "free_energy_at_25_C_kJ_per_mol": {"ωB97M-V": 19.0, "PBE0-D3(BJ)": 14.5, "r²SCAN-D4": 12.5, "LC-ωPBE-D3(BJ)": 19.4, "CCSD(T)": 21.7, "ωB97M-V in C-PCM": 19.8}, "energy_without_thermal_terms_by_ωB97M-V_kJ_per_mol": -32.6, "centre": "Si2", "centre's_charge": 1.39, "centre's_neighbours": [{"atoms": "Si2–H4", "group": "H, which leaves", "length_ang": 1.483, "bond_order": 0.86, "charge": -0.22}, {"atoms": "Si2–O1", "group": "OH", "length_ang": 1.644, "bond_order": 0.78, "charge": -0.94, "hydrogen_bonds_accepted": 0, "angle_from_the_leaving_atom": 111}, {"atoms": "Si2–O3", "group": "OH", "length_ang": 1.654, "bond_order": 0.75, "charge": -0.91, "hydrogen_bonds_accepted": 1, "angle_from_the_leaving_atom": 108}, {"atoms": "Si2–H10", "group": "H", "length_ang": 1.475, "bond_order": 0.89, "charge": -0.19, "angle_from_the_leaving_atom": 113}]}, {"point": "saddle 1", "what": "Between the two ends of its descents, Si2–F5 forms, H12 moves from F5 to O7 and H15 moves from O7 to O6.", "unstable_mode_per_cm": "477i", "that_mode_mostly_changes": ["O6–H15", "O7–H15"], "free_energy_at_25_C_kJ_per_mol": {"ωB97M-V": 52.1, "PBE0-D3(BJ)": 49.4, "r²SCAN-D4": 42.7, "LC-ωPBE-D3(BJ)": 51.4, "CCSD(T)": 63.3, "ωB97M-V in C-PCM": 61.3}, "energy_without_thermal_terms_by_ωB97M-V_kJ_per_mol": -0.4, "centre": "Si2", "centre's_charge": 1.39, "centre's_neighbours": [{"atoms": "Si2–H4", "group": "H, which leaves", "length_ang": 1.482, "bond_order": 0.85, "charge": -0.24}, {"atoms": "Si2–O1", "group": "OH", "length_ang": 1.731, "bond_order": 0.62, "charge": -0.97, "hydrogen_bonds_accepted": 0, "angle_from_the_leaving_atom": 92}, {"atoms": "Si2–O3", "group": "OH", "length_ang": 1.702, "bond_order": 0.66, "charge": -0.89, "hydrogen_bonds_accepted": 1, "angle_from_the_leaving_atom": 119}, {"atoms": "Si2–F5", "group": "F", "length_ang": 1.915, "bond_order": 0.34, "charge": -0.64, "hydrogen_bonds_accepted": 1, "angle_from_the_leaving_atom": 84}, {"atoms": "Si2–H10", "group": "H", "length_ang": 1.484, "bond_order": 0.85, "charge": -0.24, "angle_from_the_leaving_atom": 123}], "other_changing_bonds": [{"atoms": "F5–H12", "length_ang": 1.495, "bond_order": 0.17}, {"atoms": "O6–H15", "length_ang": 1.225, "bond_order": 0.4}, {"atoms": "O7–H15", "length_ang": 1.192, "bond_order": 0.43}]}, {"point": "intermediate 1", "what": "an adduct", "molecules": "SiH₄O₂F⁻ + H₃O⁺ + 2 H₂O", "free_energy_at_25_C_kJ_per_mol": {"ωB97M-V": 44.5, "PBE0-D3(BJ)": 42.2, "r²SCAN-D4": 37.6, "LC-ωPBE-D3(BJ)": 44.6, "CCSD(T)": 51.3, "ωB97M-V in C-PCM": 47.8}, "energy_without_thermal_terms_by_ωB97M-V_kJ_per_mol": -13.1, "centre": "Si2", "centre's_charge": 1.41, "centre's_neighbours": [{"atoms": "Si2–H4", "group": "H, which leaves", "length_ang": 1.489, "bond_order": 0.84, "charge": -0.25}, {"atoms": "Si2–O1", "group": "OH", "length_ang": 1.782, "bond_order": 0.55, "charge": -0.91, "hydrogen_bonds_accepted": 1, "angle_from_the_leaving_atom": 93}, {"atoms": "Si2–O3", "group": "OH", "length_ang": 1.723, "bond_order": 0.62, "charge": -0.86, "hydrogen_bonds_accepted": 1, "angle_from_the_leaving_atom": 117}, {"atoms": "Si2–F5", "group": "F", "length_ang": 1.769, "bond_order": 0.44, "charge": -0.69, "hydrogen_bonds_accepted": 0, "angle_from_the_leaving_atom": 89}, {"atoms": "Si2–H10", "group": "H", "length_ang": 1.486, "bond_order": 0.84, "charge": -0.25, "angle_from_the_leaving_atom": 125}], "imaginary_modes_counted_as_real_per_cm": ["23i"]}, {"point": "saddle 2", "what": "Between the two ends of its descents, Si2–H4 breaks and H15 moves from O7 to H4.", "unstable_mode_per_cm": "939i", "that_mode_mostly_changes": ["O7–H15", "H4–H15"], "free_energy_at_25_C_kJ_per_mol": {"ωB97M-V": 67.1, "PBE0-D3(BJ)": 59.8, "r²SCAN-D4": 45.9, "LC-ωPBE-D3(BJ)": 70.3, "CCSD(T)": 72.8, "ωB97M-V in C-PCM": 72.4}, "energy_without_thermal_terms_by_ωB97M-V_kJ_per_mol": 14.6, "centre": "Si2", "centre's_charge": 1.58, "centre's_neighbours": [{"atoms": "Si2–H4", "group": "H, which leaves", "length_ang": 1.7, "bond_order": 0.39, "charge": -0.28}, {"atoms": "Si2–O1", "group": "OH", "length_ang": 1.659, "bond_order": 0.74, "charge": -0.93, "hydrogen_bonds_accepted": 0, "angle_from_the_leaving_atom": 91}, {"atoms": "Si2–O3", "group": "OH", "length_ang": 1.686, "bond_order": 0.68, "charge": -0.89, "hydrogen_bonds_accepted": 1, "angle_from_the_leaving_atom": 85}, {"atoms": "Si2–F5", "group": "F", "length_ang": 1.697, "bond_order": 0.5, "charge": -0.65, "hydrogen_bonds_accepted": 0, "angle_from_the_leaving_atom": 176}, {"atoms": "Si2–H10", "group": "H", "length_ang": 1.48, "bond_order": 0.81, "charge": -0.24, "angle_from_the_leaving_atom": 84}], "other_changing_bonds": [{"atoms": "H4–H15", "length_ang": 1.007, "bond_order": 0.38}, {"atoms": "O7–H15", "length_ang": 1.218, "bond_order": 0.43}]}, {"point": "the products' complex", "molecules": "SiH₃O₂F + H₂ + 3 H₂O", "free_energy_at_25_C_kJ_per_mol": {"ωB97M-V": -95.3, "PBE0-D3(BJ)": -86.0, "r²SCAN-D4": -99.0, "LC-ωPBE-D3(BJ)": -87.6, "CCSD(T)": -98.2, "ωB97M-V in C-PCM": -97.4}, "energy_without_thermal_terms_by_ωB97M-V_kJ_per_mol": -121.7, "centre": "Si2", "centre's_charge": 1.72, "centre's_neighbours": [{"atoms": "Si2–H4", "group": "H₂, which leaves", "length_ang": 4.513, "bond_order": 0, "charge": 0.0}, {"atoms": "Si2–O1", "group": "OH", "length_ang": 1.621, "bond_order": 0.81, "charge": -0.94, "hydrogen_bonds_accepted": 0}, {"atoms": "Si2–O3", "group": "OH", "length_ang": 1.621, "bond_order": 0.81, "charge": -0.94, "hydrogen_bonds_accepted": 0}, {"atoms": "Si2–F5", "group": "F", "length_ang": 1.633, "bond_order": 0.59, "charge": -0.6, "hydrogen_bonds_accepted": 0}, {"atoms": "Si2–H10", "group": "H", "length_ang": 1.464, "bond_order": 0.87, "charge": -0.2}], "imaginary_modes_counted_as_real_per_cm": ["51i"]}], "barrier": {"at_25_C_kJ_per_mol": {"ωB97M-V": 67.1, "PBE0-D3(BJ)": 59.8, "r²SCAN-D4": 45.9, "LC-ωPBE-D3(BJ)": 70.3, "CCSD(T)": 72.8, "ωB97M-V in C-PCM": 72.4}, "range_over_the_methods_kJ_per_mol": 26.9, "that_range_as_percent_of_ωB97M-V's_barrier": 40, "by_ωB97M-V_it_runs": "from the separate reactants to saddle 2", "its_parts_by_ωB97M-V_kJ_per_mol": {"energy_in_a_vacuum": 37.8, "the_continuum": -23.2, "zero_point_energy": 4.3, "thermal_enthalpy": -2.0, "minus_T_times_entropy": 50.2}, "the_same_rise_by_the_structures'_B3LYP-D4_kJ_per_mol": 74.4}, "rates": [{"celsius": 25, "barrier_by_ωB97M-V_kJ_per_mol": 67.1, "log10_of_the_rate_per_second_with_1_mol_per_L_of_etchant": {"ωB97M-V": 1.0, "PBE0-D3(BJ)": 2.3, "r²SCAN-D4": 4.8, "LC-ωPBE-D3(BJ)": 0.5, "CCSD(T)": 0.0, "ωB97M-V in C-PCM": 0.1}, "log10_of_the_dilute_rate_constant_from_the_separate_reactants_by_ωB97M-V_L_per_mol_s": 1.0}, {"celsius": 80, "barrier_by_ωB97M-V_kJ_per_mol": 76.6, "log10_of_the_rate_per_second_with_1_mol_per_L_of_etchant": {"ωB97M-V": 1.5, "PBE0-D3(BJ)": 2.6, "r²SCAN-D4": 4.7, "LC-ωPBE-D3(BJ)": 1.1, "CCSD(T)": 0.7, "ωB97M-V in C-PCM": 0.8}}], "another_path": {"mechanism": "associative: the centre takes a new group, and the bond breaks afterwards", "points": ["the reactants' complex", {"point": "saddle 3", "what": "Between the two ends of its descents, Si2–F5 forms, H12 moves from F5 to O8, H13 moves from O6 to O1 and H17 moves from O8 to O6.", "unstable_mode_per_cm": "476i", "that_mode_mostly_changes": ["O6–H17", "O8–H17"], "free_energy_at_25_C_kJ_per_mol": {"ωB97M-V": 56.8, "PBE0-D3(BJ)": 55.5, "r²SCAN-D4": 47.8, "LC-ωPBE-D3(BJ)": 57.3, "CCSD(T)": 65.7, "ωB97M-V in C-PCM": 67.0}, "energy_without_thermal_terms_by_ωB97M-V_kJ_per_mol": 8.2, "centre": "Si2", "centre's_charge": 1.4, "centre's_neighbours": [{"atoms": "Si2–H4", "group": "H, which leaves", "length_ang": 1.488, "bond_order": 0.84, "charge": -0.26}, {"atoms": "Si2–O1", "group": "OH", "length_ang": 1.699, "bond_order": 0.66, "charge": -0.88, "hydrogen_bonds_accepted": 1, "angle_from_the_leaving_atom": 115}, {"atoms": "Si2–O3", "group": "OH", "length_ang": 1.748, "bond_order": 0.61, "charge": -0.97, "hydrogen_bonds_accepted": 0, "angle_from_the_leaving_atom": 96}, {"atoms": "Si2–F5", "group": "F", "length_ang": 1.878, "bond_order": 0.35, "charge": -0.64, "hydrogen_bonds_accepted": 1, "angle_from_the_leaving_atom": 85}, {"atoms": "Si2–H10", "group": "H", "length_ang": 1.483, "bond_order": 0.85, "charge": -0.24, "angle_from_the_leaving_atom": 125}], "other_changing_bonds": [{"atoms": "O1–H13", "length_ang": 1.569, "bond_order": 0.17}, {"atoms": "F5–H12", "length_ang": 1.494, "bond_order": 0.16}, {"atoms": "O6–H13", "length_ang": 1.021, "bond_order": 0.67}, {"atoms": "O6–H17", "length_ang": 1.247, "bond_order": 0.39}, {"atoms": "O8–H17", "length_ang": 1.175, "bond_order": 0.45}]}, {"point": "intermediate 2", "what": "an adduct", "molecules": "SiH₅O₂F + 3 H₂O", "free_energy_at_25_C_kJ_per_mol": {"ωB97M-V": 10.6, "PBE0-D3(BJ)": 14.0, "r²SCAN-D4": 11.7, "LC-ωPBE-D3(BJ)": 13.6, "CCSD(T)": 12.4, "ωB97M-V in C-PCM": 9.3}, "energy_without_thermal_terms_by_ωB97M-V_kJ_per_mol": -46.4, "centre": "Si2", "centre's_charge": 1.42, "centre's_neighbours": [{"atoms": "Si2–H4", "group": "H, which leaves", "length_ang": 1.477, "bond_order": 0.86, "charge": -0.23}, {"atoms": "Si2–O1", "group": "OH₂", "length_ang": 1.957, "bond_order": 0.38, "charge": -0.73, "hydrogen_bonds_accepted": 0, "angle_from_the_leaving_atom": 85}, {"atoms": "Si2–O3", "group": "OH", "length_ang": 1.687, "bond_order": 0.68, "charge": -0.89, "hydrogen_bonds_accepted": 1, "angle_from_the_leaving_atom": 117}, {"atoms": "Si2–F5", "group": "F", "length_ang": 1.71, "bond_order": 0.49, "charge": -0.66, "hydrogen_bonds_accepted": 0, "angle_from_the_leaving_atom": 94}, {"atoms": "Si2–H10", "group": "H", "length_ang": 1.477, "bond_order": 0.85, "charge": -0.23, "angle_from_the_leaving_atom": 123}], "imaginary_modes_counted_as_real_per_cm": ["106i"]}, {"point": "saddle 4", "what": "Between the two ends of its descents, Si2–H4 breaks, H9 moves from O1 to O6, H12 moves from O6 to O7 and H15 moves from O7 to H4.", "unstable_mode_per_cm": "890i", "that_mode_mostly_changes": ["H4–H15", "O7–H15"], "free_energy_at_25_C_kJ_per_mol": {"ωB97M-V": 72.9, "PBE0-D3(BJ)": 66.7, "r²SCAN-D4": 52.7, "LC-ωPBE-D3(BJ)": 74.6, "CCSD(T)": 80.0, "ωB97M-V in C-PCM": 78.9}, "energy_without_thermal_terms_by_ωB97M-V_kJ_per_mol": 25.9, "centre": "Si2", "centre's_charge": 1.56, "centre's_neighbours": [{"atoms": "Si2–H4", "group": "H, which leaves", "length_ang": 1.664, "bond_order": 0.43, "charge": -0.29}, {"atoms": "Si2–O1", "group": "OH", "length_ang": 1.675, "bond_order": 0.7, "charge": -0.9, "hydrogen_bonds_accepted": 1, "angle_from_the_leaving_atom": 88}, {"atoms": "Si2–O3", "group": "OH", "length_ang": 1.676, "bond_order": 0.71, "charge": -0.93, "hydrogen_bonds_accepted": 0, "angle_from_the_leaving_atom": 86}, {"atoms": "Si2–F5", "group": "F", "length_ang": 1.71, "bond_order": 0.49, "charge": -0.66, "hydrogen_bonds_accepted": 0, "angle_from_the_leaving_atom": 178}, {"atoms": "Si2–H10", "group": "H", "length_ang": 1.483, "bond_order": 0.81, "charge": -0.25, "angle_from_the_leaving_atom": 85}], "other_changing_bonds": [{"atoms": "H4–H15", "length_ang": 1.032, "bond_order": 0.34}, {"atoms": "O6–H12", "length_ang": 1.564, "bond_order": 0.17}, {"atoms": "O7–H12", "length_ang": 1.025, "bond_order": 0.66}, {"atoms": "O7–H15", "length_ang": 1.189, "bond_order": 0.46}]}, "the products' complex"], "barrier_at_25_C_kJ_per_mol": {"ωB97M-V": 72.9, "PBE0-D3(BJ)": 66.7, "r²SCAN-D4": 52.7, "LC-ωPBE-D3(BJ)": 74.6, "CCSD(T)": 80.0, "ωB97M-V in C-PCM": 78.9}}, "net_reaction": {"about": "That bond's reaction with the neutral reagent, between separate molecules in the continuum with no explicit water, each at 1 mol/L but for water, which is pure. Against eight measured equilibria, ωB97M-V's net reactions are 28 kJ/mol (109%) too favourable for the four in which HF replaces a borate's OH, and 6 (47%) off on average for the rest. Against the NBS tables (Wagman et al., J. Phys. Chem. Ref. Data 11, Suppl. 2, 1982), ωB97M-V in SMD hydrates a lone HF 14 kJ/mol (43%) too weakly, and a water 4 kJ/mol (16%) too strongly, which by itself makes the side with HF too high.", "smiles": "F + O[SiH2]O >> O[SiH](O)F + [H][H]", "free_energy_at_25_C_kJ_per_mol": {"ωB97M-V": -127.2, "PBE0-D3(BJ)": -118.6, "r²SCAN-D4": -134.5, "LC-ωPBE-D3(BJ)": -122.0, "CCSD(T)": -126.8, "ωB97M-V in C-PCM": -132.3}, "energy_without_thermal_terms_by_ωB97M-V_kJ_per_mol": -122.0}, "starts_in_the_search": 9650, "doubts": ["Some of these results are doubtful; see the notes after them."], "series": ["Si–H, with H or OH on the centre, in which what changes is the number of OH groups on the centre", "SiH(OH)₂–H with each etchant"], "structures_ang": {"the separate cluster": ["O 0.505 1.329 0.428", "Si -0.413 0.095 -0.174", "O 0.487 -1.101 -0.873", "H 0.934 1.222 1.292", "H -1.244 -0.478 0.908", "H -1.193 0.689 -1.272", "H 0.925 -1.757 -0.309"], "the reactants' complex": ["O -1.544 0.432 -1.732", "Si -0.312 1.502 -1.535", "O 0.262 1.536 0.016", "H 0.817 1.171 -2.438", "F -0.973 -2.134 -1.156", "O 2.209 -0.301 0.589", "O -0.038 -1.835 1.009", "O -1.330 0.326 1.992", "H -1.366 -0.527 -1.585", "H -0.894 2.828 -1.816", "H 1.020 0.935 0.230", "H -0.550 -2.021 -0.185", "H 2.797 -0.124 1.342", "H 2.799 -0.530 -0.148", "H 0.842 -1.405 0.881", "H -0.587 -1.123 1.439", "H -2.272 0.368 1.763", "H -0.882 0.903 1.335"], "saddle 1": ["O -2.315 0.191 -1.891", "Si -0.931 -0.761 -1.473", "O 0.165 0.539 -1.543", "H -1.514 -1.130 -0.161", "F 0.554 -1.828 -0.903", "O 0.370 0.466 2.406", "O 1.449 -1.456 1.415", "O -0.167 2.222 0.563", "H -2.302 0.558 -2.787", "H -0.943 -1.665 -2.650", "H 1.088 0.263 -1.434", "H 1.110 -1.618 0.469", "H 0.158 1.172 1.705", "H -0.479 0.191 2.792", "H 0.912 -0.504 1.889", "H 2.404 -1.288 1.353", "H 0.481 2.943 0.525", "H -0.039 1.703 -0.273"], "intermediate 1": ["O 1.452 -0.861 0.832", "Si 2.305 0.276 -0.243", "O 0.864 1.176 -0.521", "H 3.189 0.758 0.854", "F 3.155 1.359 -1.354", "O -1.425 0.111 -0.812", "O -0.657 -2.175 -0.023", "O -3.122 1.161 0.860", "H 0.207 -1.773 0.311", "H 2.612 -0.858 -1.154", "H 0.999 1.924 -1.124", "H 1.200 -0.487 1.691", "H -0.516 0.594 -0.695", "H -2.082 0.503 -0.143", "H -1.225 -0.868 -0.538", "H -0.410 -2.779 -0.741", "H -2.707 1.390 1.708", "H -3.839 0.548 1.092"], "saddle 2": ["O 0.048 1.542 1.132", "Si -1.444 0.845 0.923", "O -1.917 0.392 -0.631", "H -0.767 -0.711 1.024", "F -2.231 2.346 0.856", "O -0.184 -0.775 -2.414", "O 0.875 -1.626 -0.165", "O 2.556 0.218 0.785", "H 3.103 -0.033 1.547", "H -2.234 0.395 2.091", "H -2.481 1.049 -1.070", "H 0.855 0.995 1.080", "H -0.630 -1.454 -2.943", "H -0.895 -0.348 -1.875", "H -0.036 -1.141 0.483", "H 0.604 -1.385 -1.105", "H 1.630 -1.024 0.085", "H 3.148 0.715 0.197"], "the products' complex": ["O -1.485 0.785 -1.884", "Si -2.060 0.174 -0.497", "O -1.691 1.001 0.847", "H -0.223 -1.928 3.049", "F -1.437 -1.326 -0.333", "O 1.157 0.888 -2.215", "O 0.890 1.248 1.465", "O 1.586 -0.890 -0.143", "H -0.499 0.847 -2.048", "H -3.515 0.043 -0.595", "H -0.736 1.128 1.119", "H 1.061 1.078 2.404", "H 1.443 0.539 -3.074", "H 1.252 0.464 0.990", "H -0.393 -1.321 2.624", "H 0.835 -1.508 -0.136", "H 1.441 0.216 -1.553", "H 2.376 -1.439 -0.021"], "saddle 3": ["O 0.453 0.307 -0.247", "Si -0.866 0.344 -1.319", "O -0.967 2.081 -1.487", "H -2.198 0.179 -0.678", "F -0.805 -1.533 -1.306", "O 0.699 -1.281 1.777", "O 1.634 2.699 0.453", "O -0.745 -2.928 0.769", "H 1.468 3.369 -0.230", "H -0.592 0.194 -2.768", "H -1.297 2.546 -0.704", "H -0.869 -2.427 -0.110", "H 0.669 -0.618 1.001", "H 1.615 -1.599 1.840", "H 2.601 2.629 0.494", "H 0.846 1.189 -0.044", "H -0.037 -2.192 1.350", "H -1.612 -2.960 1.209"], "intermediate 2": ["O 0.682 -0.337 1.049", "Si 1.694 0.906 -0.076", "O 0.240 1.292 -0.841", "H 2.002 1.608 1.186", "F 2.631 1.966 -1.035", "O -1.645 -0.528 -1.686", "O -0.356 -2.418 -0.225", "O -1.323 0.813 2.386", "H 0.328 -1.160 0.595", "H 2.419 -0.301 -0.524", "H 0.333 1.984 -1.514", "H -0.078 0.061 1.563", "H -1.595 -0.578 -2.653", "H -0.987 0.162 -1.429", "H -0.866 -1.861 -0.868", "H 0.301 -2.891 -0.759", "H -2.043 1.038 1.774", "H -1.737 0.246 3.055"], "saddle 4": ["O 0.179 -0.170 0.743", "Si 0.939 -1.080 -0.440", "O 1.080 -0.458 -1.990", "H -0.570 -1.600 -0.911", "F 2.515 -0.607 0.024", "O -2.031 1.309 0.289", "O -2.313 -0.411 -1.597", "O 1.593 1.247 2.617", "H -1.216 0.817 0.580", "H 1.220 -2.513 -0.182", "H 1.947 -0.067 -2.179", "H -2.331 0.346 -0.906", "H 2.280 0.726 3.062", "H -2.672 1.208 1.010", "H -1.359 -1.037 -1.264", "H -2.105 -0.008 -2.460", "H 0.770 0.303 1.380", "H 2.073 1.994 2.225"]}, "notes_on_the_results": {"doubts": ["For intermediate 2: a further imaginary mode of 106i cm⁻¹ remained, though it was pushed along that mode and relaxed again."]}, "run_times": ["search by a learned potential (OrbMol-v2) plus a model of solvation, 2 runs (11 to 18 atoms): 238 to 1,109 s each on 16 vCPUs (AMD EPYC, Intel Xeon).", "convergence of saddles, with the descents to their ends, by B3LYP-D4 in C-PCM water, in PySCF, 4 runs (18 atoms): 294 to 557 s each on 4 vCPUs (Intel Xeon).", "relaxation of the lowest candidates by B3LYP-D4 in C-PCM water, in PySCF, 10 runs (2 to 18 atoms): 12 to 300 s each on 4 vCPUs (AMD EPYC, Intel Xeon).", "vibrations by B3LYP-D4 in C-PCM water, in PySCF, 8 runs (18 atoms): 140 to 234 s each on 16 vCPUs (AMD EPYC, Intel Xeon).", "search by a learned potential (OrbMol-v2) plus a model of solvation, 4 runs (2 to 7 atoms): 11 to 138 s each on 4 vCPUs (AMD EPYC).", "vibrations by B3LYP-D4 in C-PCM water, in PySCF, 5 runs (2 to 11 atoms): 4 to 113 s each on 4 vCPUs (AMD EPYC).", "def2-TZVPD single points in PySCF, in four functionals in SMD water, and in ωB97M-V also in C-PCM and a vacuum, 13 runs (2 to 18 atoms): 5 to 325 s each on 4 vCPUs (AMD EPYC, Intel Xeon)."]}